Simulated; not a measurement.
{"formula": "RbTl2CrCl6", "space_group": "P2_1/c", "property": "Bader charges", "method": {"name": "r²SCAN+U+rVV10 (U = 1 eV on Cr), with Bader's analysis of the density", "program": "our DFT code", "known_error": "In our tests on over 100 crystals, our DFT code's and VASP's mean charges of an element differed by 0.01 e in the median, and by about 0.3 e at most, in perchlorates, where our DFT code's match a calculation with all the electrons."}, "notes": ["A Bader charge is not an oxidation state: in a salt it's usually smaller, and in an alloy it also counts how the atoms share the space.", "Our own script averages the atoms' charges, and gives any maximum of the density on a bond between two like atoms of a non-metal or metalloid to those atoms.", "The values leave out spin–orbit coupling.", "The remaining notes are on the crystal's structure and ground state.", "In our tests on five chlorides and bromides, the gap in r²SCAN with a U was up to 1.5 eV too narrow.", "r²SCAN+U+rVV10 can choose the wrong magnetic order, or give one to a crystal that really has none."], "caution": "The crystal's structure or ground state is in some doubt; see the notes after the results.", "structure": {"cell": {"a": 6.808, "b": 8.094, "c": 11.956, "beta": 120.47}, "sites": [["Rb", "2a", 0, 0, 0], ["Tl", "4e", 0.2042, 0.0745, 0.745], ["Cr", "2d", 0.5, 0, 0.5], ["Cl", "4e", 0.1771, 0.1466, 0.4713], ["Cl", "4e", 0.2862, 0.7479, 0.9274], ["Cl", "4e", 0.4026, 0.0644, 0.2854]], "relaxed_in": "r²SCAN+U+rVV10 (U = 1 eV on Cr)", "starting_structure": "a calculated one from the Alexandria database"}, "values": {"mean_charges_e": {"Rb": 0.86, "Tl": 0.75, "Cr": 1.68, "Cl": -0.68}, "mean_basin_volumes_Å3": {"Rb": 27.1, "Tl": 31.5, "Cr": 9.2, "Cl": 30.4}}, "ground_state": {"method": "r²SCAN+U+rVV10", "program": "our DFT code", "energy_above_hull_meV_per_atom": 37, "magnetic_order": "ferromagnetic", "kind_of_order_is_decided_in_this_method": false}, "notes_on_the_results": {"notes": ["The remaining notes are on the crystal's structure and ground state.", "The magnetic order is undecided, since the lowest states are too close to rank with confidence.", "The gap depends on the order: in r²SCAN+U+rVV10 and on the same k-points, another state, with opposed spins and no net moment, has a gap that is 0.11 eV wider."]}, "run_times": {"this_property": ["Our DFT code, r²SCAN+U+rVV10 single point with Bader charges (20 atoms, 72 k-points, spin-polarised): 62 s on 16 vCPUs (Intel Xeon)."]}}